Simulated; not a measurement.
{"formula": "YPt", "space_group": "Pnma", "property": "relaxed structure and ground state", "method": {"name": "PBEsol", "program": "dft", "in_general": "The crystal is relaxed with density functional theory in a plane-wave PAW code, using PBEsol, a GGA functional, with spin. DFT starts from a learned potential's guess (PET-MAD or PET-OMat) where that lies near the starting structure, and from the starting structure too where the guess goes far. A few collinear magnetic orders are tried wherever a moment survives, and the relaxation keeps the starting symmetry unless such an order lowers it. All this is at 0 K, for perfectly ordered crystals, without zero-point energy, spin–orbit coupling, a Hubbard U or long-range dispersion forces."}, "structure": {"cell": {"a": 6.956, "b": 4.476, "c": 5.505}, "sites": [["Y", "4c", 0.1818, 0.25, 0.1406], ["Pt", "4c", 0.0424, 0.25, 0.6528]], "relaxed_in": "PBEsol", "starting_structure": "a calculated one from the Materials Project", "before_relaxation": {"space_group": "Pnma", "cell": {"a": 7.046, "b": 4.514, "c": 5.552}, "sites": [["Y", "4c", 0.182, 0.25, 0.1396], ["Pt", "4c", 0.0428, 0.25, 0.6529]]}}, "values": {"volume_Å3_per_atom": 21.42, "density_g_per_cm3": 11.01, "formation_energy_eV_per_atom": -1.23, "band_gap_eV": 0.0, "magnetic_order": "none"}, "notes_on_the_results": {"notes": ["Relaxed YPt: space group Pnma, 8 atoms in the primitive cell, 21.42 Å³ per atom, 11.01 g/cm³", "Neighbours: Y has 7 Pt at 2.86 to 2.98 Å and 8 Y (4 at 3.67, 2 at 3.68 and 2 at 3.72 Å). Pt has 7 Y at 2.86 to 2.98 Å and 2 Pt at 2.86 Å.", "Formation energy: −1.230 eV per atom, from hcp Y (space group P6_3/mmc) and fcc Pt (space group Fm-3m).", "Magnetism: no moments. No lower state came from starting with parallel spins.", "Band gap (PBEsol): none, so it is a metal. The density of states at the Fermi level, averaged over about 0.1 eV, is 0.57 per eV per atom."]}, "run_times": {"this_calculation": ["PBEsol single point, 5 runs (8 atoms): from 5 s (48 k-points, spin-polarised) to 11 s (540 k-points) on 4 vCPUs (AMD EPYC), summing to 36 s.", "PBEsol relaxation (8 atoms, 224 k-points, 6 steps): 11 s on 4 vCPUs (AMD EPYC).", "PBEsol single point with band energies (8 atoms, 240 k-points, bands at 240 k-points): 13 s on 4 vCPUs (AMD EPYC).", "Together these used 4.0 vCPU-minutes."]}}